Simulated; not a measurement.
{"formula": "LiBO2", "space_group": "P2_1/c", "property": "large polarons", "method": {"name": "r²SCAN, by Fröhlich's model and Feynman's solution of it, from the band masses, the Born charges and the vibrations at Γ", "program": "dft", "known_error": "In our tests on six simple semiconductors and halides, the electrons' coupling lay within 20% of the value that follows from measurements in five (listed by Devreese, arXiv:cond-mat/0004497) and was half of it in CuCl (whose measured phonon we took from memory), and holes, edges of d or f bands and compounds of Pb, Bi or Po weren't tested."}, "notes": ["Masses are in electron masses, at the polar phonons' energy from each band edge, and α is the Fröhlich coupling. The model leaves out short-range forces, which can trap a carrier whatever its α.", "Here k is in the reciprocal vectors of the cell that is given.", "The remaining notes are on the crystal's structure and ground state.", "A real form can lie above another if it is made at high pressure or temperature. DFT can also misrank two forms, as r²SCAN puts rutile above anatase, and hcp Co above bcc.", "The gap in r²SCAN is typically 20 to 30% too narrow, by our tests."], "values": {"electron_frohlich_coupling": 1.93, "electron_polaron_binding_meV": 206, "electron_polaron_mass_m_e": 0.95, "hole_frohlich_coupling": 4.46, "hole_polaron_binding_meV": 473, "hole_polaron_mass_m_e": null, "mean_longitudinal_polar_phonon_meV": 103}, "structure": {"cell": {"a": 5.819, "b": 4.354, "c": 6.412, "beta": 114.88}, "sites": [["Li", "4e", 0.0654, 0.2123, 0.1546], ["B", "4e", 0.3751, 0.6756, 0.2271], ["O", "4e", 0.144, 0.724, 0.6819], ["O", "4e", 0.415, 0.1441, 0.7411]], "relaxed_in": "r²SCAN", "starting_structure": "a measured one from the Crystallography Open Database"}, "ground_state": {"method": "r²SCAN", "program": "dft", "energy_above_hull_meV_per_atom": 16, "magnetic_order": "none"}, "notes_on_the_results": {"notes": ["ε∞ is 2.51 and ε₀ is 5.15, and 1/ε∞ − 1/ε₀, as a mean over directions, is 0.203. The longitudinal polar modes that screen most lie between 53 and 192 meV. One mean stands for them only roughly.", "Electrons, at Γ: the conductivity mass is 0.64, and α uses ⟨√m⟩² = 0.65. Summed over the polar modes, α is 1.93, and with a mean phonon of 104 meV the length √(ħ/2mω) is 7.5 Å. The polaron is bound by 206 meV, and its mass is 0.95.", "Holes, at Γ: the conductivity mass is 3.7, and α uses ⟨√m⟩² = 3.3. Summed over the polar modes, α is 4.46, and with a mean phonon of 99 meV the length √(ħ/2mω) is 3.4 Å. The polaron is bound by 473 meV, and its mass is 14. With the band's anisotropy, the coupling adds to the polaron's mass, to first order, as α = 5.27 would in a round band. By direction and band, the masses run from about 1.7 to 13 or more, so one mass stands for them only roughly. So heavy a carrier, with so short a length, may really be a small polaron, which this model doesn't describe. Many carriers would lie further from the edge than the band was followed, so the conductivity mass and the polaron's mass are rough. The band is no ellipsoid, and by a rough estimate its warping could change the polaron's mass by over a fifth. So the polaron's mass counts as no value. Another valley at a point near k = (0.5, 0.39, 0), 0.05 eV further from the gap, is left out. By another interpolation of the bands, summed over the whole zone with any other valleys, the conductivity mass is about 4.5 instead.", "Each band within 0.12 eV of an edge is calculated out to 0.4 Å⁻¹ from it, and interpolated smoothly between the calculated directions. The conductivity mass is from the carriers' mean squared speed in those bands, by Boltzmann's weights. Their kT is set to two fifths of the phonons' energy, so that a parabolic band's current would be carried at that energy.", "For the coupling and the range of masses, a band is taken as a parabola in each direction, which understates α and the polaron's mass where it flattens further out. Where it doesn't reach the phonons' energy, the parabola is fitted where it comes nearest to that, and is rough. In the coupling, a split-off band counts by its Boltzmann factor at 300 K, or is left out if it's over 0.04 eV away and flat in some direction. A polaron's mass is the conductivity mass times the factor that Feynman's whole solution gives for the ellipsoid that best fits its band.", "The remaining notes are on the crystal's structure and ground state.", "The crystal lies 16 meV per atom above another structure of this formula, a measured one (COD 9009881) in space group I-42d."]}, "run_times": {"this_property": ["r²SCAN DFPT Γ-point phonons, permittivity and Born charges with their ground state (16 atoms, 72 k-points, further k-points of its own for the field's response): 25 s on 16 vCPUs (Intel Xeon).", "r²SCAN single point with band energies (16 atoms, 72 k-points, bands at 105 k-points): 3 s on 16 vCPUs (AMD EPYC).", "r²SCAN single point with band energies, 3 runs (16 atoms, 72 k-points, bands at 27 k-points): 9 to 15 s each on 4 vCPUs (Intel Xeon), summing to 37 s.", "r²SCAN single point with band energies, 2 runs (16 atoms, 72 k-points, bands at 17 k-points): 15 to 23 s each on 4 vCPUs (Intel Xeon).", "Together these used 12 vCPU-minutes."]}}